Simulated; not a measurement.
{"series": "Knocking Al, kicked with any ligands of its own, off hydroxylated α-Al₂O₃(0001), with 15.3 bridging OH per nm², along the normal, after a modification (OH replaced by F)", "what_changes": "the coverage, and with it the site", "about": "These values are gathered from the members' own records, and the series may have further members that aren't given here. A pair of members is compared in the methods that have both. The methods disagree on it if two put it in opposite orders, each by more than any stated margin, and it's otherwise too close to tell if one is within that margin. Signs are counted likewise. A percentage is null where the mean size is within the margin. Agreement between methods doesn't show that they're right.", "quantities": [{"quantity": "the least kick that takes it off, in eV", "methods_and_checks": ["Molecular dynamics in r²SCAN in VASP, on few k-points, with each threshold found to within 3%. Where surfaces are compared, each has one site, chosen for its few bonds to the host, and beside a foreign atom if any is. It needn't be the easiest site. A group's atoms all get the same velocity, and the threshold for a recoil of just one of them could be quite different. A sample was searched again in other functionals. Three thresholds in r²SCAN were checked against electron-beam damage. A threshold's largest part is the energy to free an atom, which was checked by 24 elements' cohesive energies, without zero-point or spin–orbit terms. In r²SCAN those are a mean of 0.36 eV (6%) off, and the differences between elements 0.51 eV (25%), of which 94% have the right sign. The three thresholds meet the marks that were set beforehand, and those differences miss theirs, of 20%. Neither check has a surface of this sort, so it's unchecked."], "members": [{"member": "none: Al from atom 105, with 6 bonds to O", "note": "Al(OH)₃ leaves. Its own record lists doubts.", "r²SCAN": 7.83}, {"member": "14 in the cell, or 10.2 per nm²: Al from atom 45, with 6 bonds to F and O", "note": "The search was stopped unfinished, for want of computing time. A kick of 8.732 eV took the Al off, as AlF₂(OH). The threshold may be much lower. Its own record lists doubts."}, {"member": "21 in the cell, or 15.3 per nm²: Al from atom 45, with 6 bonds to F and O", "note": "AlF₃ leaves. Its own record lists doubts.", "r²SCAN": 6.23}]}, {"quantity": "the frozen removal energy, in eV", "methods_and_checks": ["In VASP, on few k-points. The energy to take the kicked atoms far away with every atom frozen, theirs and the slab's, as single points on the r²SCAN structure. The slab and the free atoms are each neutral, and each the lowest that a few starting spins led to. The other methods start from r²SCAN's electronic states, and only rVV10 has long-range dispersion. Nothing relaxes, so it's more than a desorption energy. It can't be measured."], "members": [{"member": "none: Al from atom 105, with 6 bonds to O", "note": "Its own record lists doubts.", "r²SCAN": 17.38, "r²SCAN+rVV10": 17.55, "PBEsol": 16.84, "RPBE": 15.16, "HSE06": 17.85}, {"member": "14 in the cell, or 10.2 per nm²: Al from atom 45, with 6 bonds to F and O", "note": "Its own record lists doubts.", "r²SCAN": 17.99, "r²SCAN+rVV10": 18.16, "PBEsol": 17.47, "RPBE": 15.77, "HSE06": 18.37}, {"member": "21 in the cell, or 15.3 per nm²: Al from atom 45, with 6 bonds to F and O", "note": "Its own record lists doubts.", "r²SCAN": 18.87, "r²SCAN+rVV10": 19.03, "PBEsol": 18.2, "RPBE": 16.5, "HSE06": 19.33}], "agreement": {"margin": 0.1, "all methods": {"on_each_member's_sign": {"agree": 3, "disagree": 0}, "on_each_pair's_order": {"agree": 3, "disagree": 0}}, "r²SCAN+rVV10 against r²SCAN": {"on_each_member's_sign": {"agree": 3, "disagree": 0}, "on_each_pair's_order": {"agree": 3, "disagree": 0}, "mean_difference": 0.167, "mean_absolute_difference_as_percent_of_the_mean_size": 0.9, "mean_absolute_difference_in_changes_between_members_as_percent_of_their_mean_size": 0.7}, "PBEsol against r²SCAN": {"on_each_member's_sign": {"agree": 3, "disagree": 0}, "on_each_pair's_order": {"agree": 3, "disagree": 0}, "mean_difference": -0.577, "mean_absolute_difference_as_percent_of_the_mean_size": 3.2, "mean_absolute_difference_in_changes_between_members_as_percent_of_their_mean_size": 10.1}, "RPBE against r²SCAN": {"on_each_member's_sign": {"agree": 3, "disagree": 0}, "on_each_pair's_order": {"agree": 3, "disagree": 0}, "mean_difference": -2.27, "mean_absolute_difference_as_percent_of_the_mean_size": 12.6, "mean_absolute_difference_in_changes_between_members_as_percent_of_their_mean_size": 10.1}, "HSE06 against r²SCAN": {"on_each_member's_sign": {"agree": 3, "disagree": 0}, "on_each_pair's_order": {"agree": 3, "disagree": 0}, "mean_difference": 0.437, "mean_absolute_difference_as_percent_of_the_mean_size": 2.4, "mean_absolute_difference_in_changes_between_members_as_percent_of_their_mean_size": 6.0}}}]}